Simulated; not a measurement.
{"formula": "CH4ON2", "space_group": "P-42_1m", "property": "electric field gradients and quadrupole couplings", "method": {"name": "r²SCAN+rVV10", "program": "dft", "known_error": "In our tests on 74 crystals, 83 quadrupole couplings of various elements lay typically 10% from the measured ones, and within 25% four times in five, though small ones can be far off."}, "notes": ["The gradients are for atoms at rest. Vzz is the tensor's principal value of largest size. A coupling is the size of eQVzz/h, for the isotope's tabulated quadrupole moment Q (Stone, IAEA, INDC(NDS)-0833, 2021). A site's number counts its element's sites in the structure's order.", "Our tests had no ²H, and no ¹⁴N in a molecule. Where water or a CH₃, NH₃ or NH₄ group turns, a measured coupling is an average, and can be far smaller.", "The remaining notes are on the crystal's structure and ground state.", "In a crystal of molecules, the gap in r²SCAN+rVV10 was typically 35 to 45% narrower than by G₀W₀ in our tests."], "caution": "Some of these results are doubtful; see the notes after them.", "values": {"sites": {"C": {"Vzz_1e21_V_per_m2": 2.9, "asymmetry": 0.0}, "H1": {"Vzz_1e21_V_per_m2": 3.44, "asymmetry": 0.19, "isotope": "2H", "quadrupole_coupling_size_MHz": 0.238, "highest_NQR_line_MHz": 0.189}, "H2": {"Vzz_1e21_V_per_m2": 3.32, "asymmetry": 0.2, "isotope": "2H", "quadrupole_coupling_size_MHz": 0.23, "highest_NQR_line_MHz": 0.183}, "O": {"Vzz_1e21_V_per_m2": 12.7, "asymmetry": 0.95, "isotope": "17O", "quadrupole_coupling_size_MHz": 7.83, "highest_NQR_line_MHz": 2.09}, "N": {"Vzz_1e21_V_per_m2": -8.01, "asymmetry": 0.29, "Vzz_axis": "at right angles to c", "isotope": "14N", "quadrupole_coupling_size_MHz": 3.96, "highest_NQR_line_MHz": 3.25}}}, "structure": {"cell": {"a": 5.465, "c": 4.654}, "sites": [["C", "2c", 0, 0.5, 0.1782], ["H", "4e", 0.1471, 0.6471, 0.5449], ["H", "4e", 0.2629, 0.7629, 0.2211], ["O", "2c", 0, 0.5, 0.9065], ["N", "4e", 0.1485, 0.6485, 0.3275]], "relaxed_in": "r²SCAN+rVV10", "starting_structure": "a measured one from the Crystallography Open Database"}, "ground_state": {"method": "r²SCAN+rVV10", "program": "dft", "energy_above_hull_meV_per_atom": 2, "magnetic_order": "none"}, "notes_on_the_results": {"notes": ["By Löwdin's projections, N's p orbital along the axis of Vzz holds 1.69 electrons, and the two across it 1.29 each on average. These counts move charge from anions to cations, so they compare only between sites with like neighbours, and to about 0.03 electron. In our tests such counts followed large changes of a gradient, but not always those of about 10%.", "Where the asymmetry is near 1, Vzz's sign and axis say little.", "The remaining notes are on the crystal's structure and ground state.", "Learned potentials relaxed some other structures of this formula and put them higher, and DFT didn't calculate them, so one may still be lower."]}, "run_times": {"this_property": ["r²SCAN+rVV10 single point with electric field gradients (16 atoms, 256 k-points): 11 s on 4 vCPUs (AMD EPYC).", "r²SCAN+rVV10 single point (16 atoms, 256 k-points): 15 s on 4 vCPUs (AMD EPYC).", "Together these used 1.7 vCPU-minutes."]}}